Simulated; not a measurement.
{"formula": "K3Ir2O6", "space_group": "R-3", "property": "orbital make-up of the electronic states", "method": {"name": "r²SCAN, with Löwdin's projections of the states", "program": "our DFT code", "known_error": "In our tests on 61 crystals, our DFT code and VASP agreed within 0.05 eV on a centre and 1 point on a share nine times in ten, but another choice of orbitals often changes a share by 10 to 60% of itself, and typically moves a centre by 0.1 eV, or by 0.3 for an early metal's d and 0.7 for a metal's p."}, "notes": ["Our DFT code projects the states on free atoms' orbitals, made orthogonal by Löwdin's method, and our own script averages over energy, so counts and shares are approximate.", "A shell's centre is the mean energy of the middle 80% of its filled states, over all its element's atoms, and its marks are the means around their 10% and 90% points. Its count includes its share of the bonds, so a formally empty shell has one too.", "What a shell has below the lowest energy that is counted, as in the 2s bands of N, O and F, is left out, so its count can be short.", "Energies are from the valence-band top, and states are counted down to −12 eV, or −17 for K 3p. A shell may have gaps between its marks, so its centre is a mean and needn't be a level. Weight in a distant band can pull a mark far out, and the centre too.", "The shares of the highest filled and the lowest empty state are means over any states that are degenerate with them. Those within 0.3 eV can differ, since a flatter band nearby can outweigh that state.", "The rest of the states lies in shells that aren't named, such as most elements' outer s, or in no orbital, as between the atoms. Most metals' empty p shells aren't projected on, so their neighbours' counts and shares take in part of that weight.", "These states are calculated without spin–orbit coupling, which would split Ir 5d, and could mix or swap the make-up of the band edges.", "The remaining notes are on the crystal's structure and ground state.", "With spin–orbit coupling a gap in r²SCAN is usually too narrow, so it needn't be nearer the real one than the gap without.", "The magnetic orders were compared without spin–orbit coupling, which is strong on Ir, and can change which is lowest.", "r²SCAN can choose the wrong magnetic order, or give one to a crystal that really has none."], "caution": "The crystal's structure or ground state is in some doubt; see the notes after the results.", "structure": {"cell": {"a": 10.828, "c": 10.572}, "sites": [["K", "18f", 0.0269, 0.3957, 0.3474], ["Ir", "3a", 0, 0, 0], ["Ir", "3b", 0, 0, 0.5], ["Ir", "6c", 0, 0, 0.2424], ["O", "18f", 0.0199, 0.1444, 0.3714], ["O", "18f", 0.0277, 0.1537, 0.8803]], "relaxed_in": "r²SCAN", "starting_structure": "a measured one from the Crystallography Open Database"}, "values": {"filled_shells": {"K 3p": {"electrons_per_atom": 6.0, "centre_eV": -13.45, "lower_mark_eV": -13.6, "upper_mark_eV": -13.3}, "Ir 5d": {"electrons_per_atom": 6.6, "centre_eV": -4.1, "lower_mark_eV": -7.1, "upper_mark_eV": -0.5}, "O 2p": {"electrons_per_atom": 4.9, "centre_eV": -3.98, "lower_mark_eV": -6.6, "upper_mark_eV": -1.5}}, "shares_within_0.3_eV_of_the_valence_band_top_percent": {"Ir 5d": 54, "O 2p": 43, "the rest": 3}, "shares_within_0.3_eV_of_the_conduction_band_bottom_percent": {"Ir 5d": 50, "O 2p": 47, "the rest": 3}, "shares_of_the_highest_filled_state_percent": {"Ir 5d": 73, "O 2p": 25, "the rest": 2}, "shares_of_the_lowest_empty_state_percent": {"O 2p": 49, "Ir 5d": 47, "the rest": 4}}, "ground_state": {"method": "r²SCAN", "program": "our DFT code", "energy_above_hull_meV_per_atom": 0, "magnetic_order": "ferrimagnetic"}, "notes_on_the_results": {"notes": ["The highest energy at which K 3p holds most of the states is −13.25 eV, and the next band begins 4.65 eV above that.", "The remaining notes are on the crystal's structure and ground state.", "Without a U, the gap in r²SCAN of a compound with moments on an open d shell can be several times too narrow.", "Spin–orbit coupling takes the ground state's largest spin moment from 0.52 to 0.14 μB."]}, "run_times": {"this_property": ["Our DFT code, r²SCAN single point with density of states (22 atoms, 4×4×4 k-mesh, 8×8×8 k-mesh for the density of states, spin-polarised): 62 s on 16 vCPUs (AMD EPYC)."]}}